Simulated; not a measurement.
{"formula": "Ag8GaAl4", "space_group": "Amm2", "property": "electric field gradients and quadrupole couplings", "method": {"name": "r²SCAN", "program": "dft", "known_error": "In our tests on 74 crystals, 83 quadrupole couplings of various elements lay typically 10% from the measured ones, and within 25% four times in five, though small ones can be far off."}, "notes": ["The gradients are for atoms at rest. Vzz is the tensor's principal value of largest size. A coupling is the size of eQVzz/h, for the isotope's tabulated quadrupole moment Q (Stone, IAEA, INDC(NDS)-0833, 2021). A site's number counts its element's sites in the structure's order."], "caution": "Some of these results are doubtful; see the notes after them.", "values": {"sites": {"Ag1": {"Vzz_1e21_V_per_m2": 0.61, "asymmetry": 0.64}, "Ag2": {"Vzz_1e21_V_per_m2": -4.28, "asymmetry": 0.97}, "Ag3": {"Vzz_1e21_V_per_m2": -1.43, "asymmetry": 0.71}, "Ag4": {"Vzz_1e21_V_per_m2": -1.26, "asymmetry": 0.82}, "Ag5": {"Vzz_1e21_V_per_m2": -0.85, "asymmetry": 0.26}, "Ag6": {"Vzz_1e21_V_per_m2": 1.93, "asymmetry": 0.63}, "Ag7": {"Vzz_1e21_V_per_m2": 2.1, "asymmetry": 0.35}, "Ag8": {"Vzz_1e21_V_per_m2": 1.13, "asymmetry": 0.92}, "Ga": {"Vzz_1e21_V_per_m2": -2.75, "asymmetry": 0.78, "isotope": "69Ga", "quadrupole_coupling_size_MHz": 11.4, "highest_NQR_line_MHz": 6.23}, "Al1": {"Vzz_1e21_V_per_m2": -0.47, "asymmetry": 0.64, "Vzz_axis": "along b", "isotope": "27Al", "quadrupole_coupling_size_MHz": 1.65, "highest_NQR_line_MHz": 0.465}, "Al2": {"Vzz_1e21_V_per_m2": 0.34, "asymmetry": 0.43, "Vzz_axis": "along a (towards a neighbouring Al)", "isotope": "27Al", "quadrupole_coupling_size_MHz": 1.21, "highest_NQR_line_MHz": 0.351}, "Al3": {"Vzz_1e21_V_per_m2": -1.73, "asymmetry": 0.33, "Vzz_axis": "along c", "isotope": "27Al", "quadrupole_coupling_size_MHz": 6.15, "highest_NQR_line_MHz": 1.81}, "Al4": {"Vzz_1e21_V_per_m2": -0.91, "asymmetry": 0.92, "Vzz_axis": "along c", "isotope": "27Al", "quadrupole_coupling_size_MHz": 3.21, "highest_NQR_line_MHz": 0.861}}}, "structure": {"cell": {"a": 2.956, "b": 4.612, "c": 31.854}, "sites": [["Ag", "2a", 0, 0, 0], ["Ag", "2a", 0, 0, 0.1449], ["Ag", "2a", 0, 0, 0.2936], ["Ag", "2a", 0, 0, 0.6953], ["Ag", "2b", 0.5, 0, 0.3709], ["Ag", "2b", 0.5, 0, 0.5247], ["Ag", "2b", 0.5, 0, 0.7724], ["Ag", "2b", 0.5, 0, 0.9233], ["Ga", "2a", 0, 0, 0.6017], ["Al", "2a", 0, 0, 0.4475], ["Al", "2a", 0, 0, 0.8474], ["Al", "2b", 0.5, 0, 0.0728], ["Al", "2b", 0.5, 0, 0.2189]], "relaxed_in": "r²SCAN", "starting_structure": "a calculated one from the Alexandria database"}, "ground_state": {"method": "r²SCAN", "program": "dft", "energy_above_hull_meV_per_atom": 21, "magnetic_order": "none"}, "notes_on_the_results": {"notes": ["At Al1, a coarser mesh of k-points changes the gradient by 11%.", "At Al2, a coarser mesh of k-points changes the gradient by 11%.", "At Al4, a coarser mesh of k-points changes the gradient by 9%.", "By Löwdin's projections, Al1's p orbital along the axis of Vzz holds 0.95 electrons, and the two across it 0.86 each on average; Al3's p orbital along the axis of Vzz holds 0.96 electrons, and the two across it 0.70 each on average; Al4's p orbital along the axis of Vzz holds 1.00 electrons, and the two across it 0.87 each on average. These counts move charge from anions to cations, so they compare only between sites with like neighbours, and to about 0.03 electron. In our tests such counts followed large changes of a gradient, but not always those of about 10%.", "At Ag1, Ag2, Ag3, Ag4, Ag5, Ag6, Ag7, Ag8 and Ga, a coarser mesh of k-points may change the gradient by up to a quarter, or by 0.04 × 10²¹ V/m² where it is small.", "Where the asymmetry is near 1, Vzz's sign and axis say little."]}, "run_times": {"this_property": ["r²SCAN single point with electric field gradients, 2 runs (13 atoms): 22 s (416 k-points) and 35 s (832 k-points) on 16 vCPUs (AMD EPYC).", "r²SCAN single point (13 atoms, 416 k-points): 19 s on 16 vCPUs (AMD EPYC).", "Together these used 20 vCPU-minutes."]}}